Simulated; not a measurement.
{"formula": "La2PdO2", "space_group": "I4/mmm", "property": "point defect", "of": {"defect": "La vacancy"}, "method": {"name": "r²SCAN supercell at one k-point, searched from several starting structures in PBEsol, corrected for its size, and set against HSE06's band edges", "program": "VASP 6.6.1, with our DFT code for the band edges and the permittivity, and pydefect 0.10.1 for the correction"}, "notes": ["Charges from +3 to −1 were calculated, in a supercell of 60 atoms whose images lie 11.3 Å apart. There, at one mean-value k-point, away from Γ, VASP relaxed nine defect structures with PBEsol, and then, with r²SCAN, the best at each charge that the defect held. A relaxation stops, often at its first step in the second functional, once it is predicted to gain under 4 meV more in the first or 8 meV in the second, and that gain is counted. One that runs out of steps may have up to 50 meV left. The size correction (after Kumagai and Oba) uses a static permittivity of 20 to 48 by axis."], "caution": "Some of these results are doubtful; see the notes after them.", "values": {"stable_charges": null, "transition_levels": null, "formation_energy_with_fermi_level_at_valence_band_top_eV": null, "formation_energy_with_fermi_level_in_mid_gap_eV": null}, "structure": {"cell": {"a": 4, "c": 12.913}, "sites": [["La", "4e", 0, 0, 0.3471], ["Pd", "2a", 0, 0, 0], ["O", "4d", 0, 0.5, 0.25]], "relaxed_in": "r²SCAN", "starting_structure": "a calculated one from the Alexandria database"}, "ground_state": {"method": "r²SCAN", "program": "our DFT code", "energy_above_hull_meV_per_atom": 89, "magnetic_order": "none"}, "notes_on_the_results": {"notes": ["The band edges are HSE06's, by our DFT code, 0.3 eV apart. Aligned by the mean electrostatic potential, HSE06's valence-band top lies 0.16 eV above r²SCAN's, and its conduction-band bottom 0.04 eV below r²SCAN's, whose gap is 0.50 eV with the supercell's settings. Unless it is said below, a deep level stays put while those edges move, so its depth changes by that edge's shift.", "The defect's levels aren't settled, since at a charge of +3, +1 and −1 the whole cell rearranged. Started from the same rearrangement, the perfect supercell falls by 0.17 eV in PBEsol, so at the search's rough settings the crystal itself isn't stable.", "These further numbers aren't settled. States at a charge of +1 and −1 aren't counted, since the whole cell rearranged. If they are counted, then by r²SCAN's own states, at +1 and −1, the charge is −1 throughout the gap, and the uncounted state at a charge of +1 misses being stable by 4.30 eV. A carrier in a wide orbital is counted from its band edge there, and moves with it from r²SCAN to HSE06. The energy of so spread a hole depends on the cell. At its one k-point, the perfect crystal's highest filled level lies 0.49 eV below the valence-band top. A rearranged cell's energy may include the 0.17 eV that the perfect supercell gains too. The formation energy in mid-gap is then 5.64 eV, under the conditions of growth that favour the defect most.", "The remaining notes are on the crystal's structure and ground state.", "In our tests on compounds of Rh, Ir, Pd, Pt or Au with oxygen or a halogen, so narrow a gap in r²SCAN was typically 45 to 65% narrower than HSE06's, which may itself be too wide."], "on_the_method": {"known_error": "This sort of defect wasn't checked systematically, but donors' levels deeper than 0.1 eV were 0.4 eV from measured ones on average, and anion vacancies' 0.6 eV; formation energies were 0.5 eV off for Schottky and Frenkel pairs, nearly all in halides, and a like calculation of neutral oxygen vacancies was 0.8 eV off."}}, "run_times": {"this_property": ["Our DFT code, r²SCAN single point (5 atoms, 100 k-points): 4 s on 4 vCPUs (Intel Xeon).", "Our DFT code, HSE06 single point with band energies (5 atoms, 147 k-points, bands at 5 k-points): 43 s on 16 vCPUs (Intel Xeon).", "Our DFT code, HSE06 single point (5 atoms, 147 k-points): 20 s on 16 vCPUs (Intel Xeon).", "Our DFT code, r²SCAN single point with band energies (5 atoms, 243 k-points, bands at 4 k-points): 5 s on 4 vCPUs (Intel Xeon).", "Our DFT code, r²SCAN DFPT Γ-point phonons, permittivity and Born charges with their ground state (5 atoms, 400 k-points, further k-points of its own for the field's response): 36 s on 16 vCPUs (Intel Xeon).", "pydefect, finite-size charge corrections, 11 runs: 2 to 3 s each on 4 vCPUs, summing to 26 s.", "Its runs, timed or not, include those on the perfect crystal, and any on an element, but not those behind its hull of competing phases."]}}